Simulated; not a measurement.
{"formula": "ZnN4H8Cl2", "space_group": "C2/m", "property": "band gap under pressure", "method": {"name": "r²SCAN+rVV10, from cells of slightly less and more volume with the shape and atoms relaxed, at 0 K", "program": "dft", "known_error": "In our tests of r²SCAN on nine mostly stiff crystals without moments, the gap's dE/d ln V was on average 1.0 eV from the measured one and its dE/dP 7 meV per GPa, though a soft crystal's error per GPa can be many times that."}, "notes": ["Its molecules, chains or layers are only weakly bound to one another, so the modulus, and any slope per GPa, is rough.", "The remaining notes are on the crystal's structure and ground state.", "The gap in r²SCAN+rVV10 is typically 20 to 30% too narrow, by our tests."], "structure": {"cell": {"a": 8.854, "b": 7.881, "c": 4.111, "beta": 106.53}, "sites": [["Zn", "2a", 0, 0, 0], ["N", "8j", 0.0509, 0.1901, 0.3911], ["H", "8j", 0.0525, 0.3086, 0.2909], ["H", "8j", 0.161, 0.1644, 0.5457], ["Cl", "4i", 0.2913, 0, 0.0316]], "relaxed_in": "r²SCAN+rVV10", "starting_structure": "a measured one from the Crystallography Open Database"}, "values": {"gap_slope_with_pressure_meV_per_GPa": 37.4, "gap_slope_with_log_volume_eV": -1.19, "least_direct_gap_slope_with_log_volume_eV": -1.54, "hydrostatic_bulk_modulus_GPa": 31.8}, "ground_state": {"method": "r²SCAN+rVV10", "program": "dft", "energy_above_hull_meV_per_atom": 150, "band_gap_eV": 5.18, "magnetic_order": "none"}, "notes_on_the_results": {"notes": ["With 2% less and more volume (steps of 0.02 in ln V), and the shape and atoms relaxed, the pressure changes by +0.68 and −0.59 GPa, which is a bulk modulus of 31.8 GPa. Each 1% of volume changes a by 0.31%, b by 0.44% and c by 0.20%, and the angles too.", "The r²SCAN+rVV10 gap changes by +25 meV when squeezed and by −23 meV when stretched, so dE/d ln V is −1.19 eV and dE/dP is 37.4 meV per GPa.", "The least direct gap changes by +31 meV when squeezed and by −31 meV when stretched, so its dE/d ln V is −1.54 eV and its dE/dP is 48.6 meV per GPa."]}, "run_times": {"this_property": ["r²SCAN+rVV10 relaxation in a fixed cell, 7 runs (15 atoms, 288 k-points): from 6 s (1 step) to 19 s (7 steps) on 16 vCPUs (AMD EPYC), summing to 83 s.", "r²SCAN+rVV10 single point with band energies, 3 runs (15 atoms, 75 k-points): from 5 s (bands at 68 k-points) to 6 s (bands at 84 k-points) on 16 vCPUs (AMD EPYC), summing to 16 s.", "Together these used 26 vCPU-minutes."]}}